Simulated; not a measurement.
{"formula": "Co2FeAl", "space_group": "P4/mmm", "property": "surface energy and work function", "of": {"face": "(0 0 1)", "terminations": ["Co, with Fe at 1.36 Å beneath it as cut", "Al, with Co at 1.46 Å beneath it as cut"]}, "method": {"name": "r²SCAN on a slab", "program": "dft", "known_error": "In our r²SCAN tests on four faces of Fe and Ni, work functions were 0.25 to 1.0 eV too low, and Fe's mean surface energy matched measurement; other magnets' are untested."}, "notes": ["The slab was started in the crystal's magnetic order, and no other was tried at the face.", "The surface stress is rough: in our test on one face of a metal, it went from 0.8 to 1.9 N/m with the mesh and the thickness.", "The moments are sizes, for each element's outermost atoms, however deep those lie. Each is within a sphere whose radius is about 0.4 of its atom's shortest bond, so a change in that bond at the face changes the value by that alone.", "The cut breaks 49.5 Co–Al (2.49 Å), 12.4 Co–Co (2.93 Å) and 12.4 Fe–Al (2.82 Å) bonds per nm², for the two new faces together.", "The slab's two sides differ, so its energy and stress are their means, and any pair of numbers is in the order of the terminations.", "The slab is bare and stoichiometric. A learned potential (PET-OMat) chose its cut and starting positions, from which r²SCAN relaxed it, with its middle held. A reconstruction may have been missed, and no other thickness was tried.", "The remaining notes are on the crystal's structure and ground state.", "r²SCAN puts the magnetic metals Cr, Fe and Co too low in energy beside many of their compounds, so one that has been made can seem unstable, most of all where that element is among its competing phases.", "r²SCAN can give a metal moments that are too large, or that the real one lacks, and can choose the wrong order."], "values": {"mean_surface_energy_J_per_m2": 2.63, "work_function_eV": [4.08, 3.78], "mean_tensile_surface_stress_averaged_over_directions_N_per_m": 1.6, "outer_atoms_move_out_from_slab_middle_A": [{"Co": -0.01}, {"Al": -0.06}], "moment_within_spheres_of_topmost_atoms_μB": [{"Co": 1.97, "Fe": 2.92}, {"Co": 1.44, "Fe": 3.04}], "their_moment_within_spheres_in_the_crystal_μB": [{"Co": 1.33, "Fe": 3.0}, {"Co": 1.33, "Fe": 3.0}]}, "structure": {"cell": {"a": 2.843, "c": 5.649}, "sites": [["Co", "2g", 0, 0, 0.241], ["Fe", "1c", 0.5, 0.5, 0], ["Al", "1d", 0.5, 0.5, 0.5]], "relaxed_in": "r²SCAN", "starting_structure": "a calculated one from the Open Quantum Materials Database", "slab": {"atoms": 12, "thickness_A": 16.9, "surface_cell": {"a": 2.84, "b": 2.84, "gamma": 90.0}}}, "ground_state": {"method": "r²SCAN", "program": "dft", "energy_above_hull_meV_per_atom": 34, "magnetic_order": "ferromagnetic"}, "notes_on_the_results": {"notes": ["The remaining notes are on the crystal's structure and ground state.", "The crystal lies 34 meV per atom above another structure of this formula, one from the Materials Project in space group Fm-3m."]}, "run_times": {"this_property": ["The learned potential PET-OMat, first guess at the structure, which DFT may not use (4 atoms): 7 s on 4 vCPUs (AMD EPYC).", "The learned potential PET-OMat, screening and relaxations of candidate slabs, 3 runs (at most 96 atoms): from 19 s (1 face) to 86 s (14 faces) on 16 vCPUs, summing to 2.1 min.", "r²SCAN relaxation in a fixed cell, 4 runs (spin-polarised, cell with vacuum): from 22 s (12 atoms, 169 k-points, 4 steps) to 94 s (32 atoms, 52 k-points, 5 steps) on 16 vCPUs (AMD EPYC), summing to 3.5 min.", "r²SCAN single point, 5 runs (spin-polarised): from 23 s (8 atoms, 2,185 k-points) to 1.7 min (32 atoms, 95 k-points, cell with vacuum) on 16 vCPUs (AMD EPYC), summing to 4.5 min.", "r²SCAN single point, 3 runs (4 atoms, spin-polarised): from 25 s (4,332 k-points) to 73 s (4,620 k-points) on 4 vCPUs (AMD EPYC), summing to 2.4 min.", "Together these used 2.9 vCPU-hours.", "These runs were for 4 cuts of its faces together."]}}